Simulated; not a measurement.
{"formula": "HfTiF6", "space_group": "R-3m", "property": "phonon spectrum", "method": {"name": "harmonic phonons by finite displacements in r²SCAN+U", "program": "The DFT code for the forces and phonopy 4.13 for the interpolation, with our own scripts for the force constants and sums", "known_error": "In our tests of r²SCAN on magnetic insulators, mostly with a U, the highest optical frequency at Γ, without any longitudinal shift, was typically 1% from the measured one and at worst 35% (17 crystals), and the entropy, which lacks the spins' part, up to 22% too low (4)."}, "notes": ["The force constants are from frozen waves at 6 distinct wavevectors, on a superlattice that is at least 11 Å across.", "Its magnetic state has less symmetry than its space group, as has any distortion that comes with it, which can split modes, and where it makes two kinds of one named point, the softer is listed.", "The LO–TO splitting is from Born charges and ε∞ found by perturbation theory with PBEsol+U, on the crystal as relaxed in PBEsol+U, with a U of 4 eV on Ti, so the longitudinal modes and the highest frequency are less sure than the rest.", "The sums over the modes are given whether or not the crystal survives to each temperature, and leave out anharmonicity, thermal expansion and the spins' part.", "An instability between the calculated wavevectors could be missed, as could a weak one to a uniform strain.", "The Debye temperature is that of a Debye spectrum with the same mean frequency, and can lie far from the usual one, which rests on the sound waves.", "The dispersion's lines are in the reciprocal axes of the conventional cell, and run from Γ up to the wave that doubles the primitive cell. A point with * is interpolated, which is least sure for the lowest branches, and can make a real mode imaginary. At ζ = 0 the longitudinal modes have their shift for that direction. The moments make some equivalent directions unlike. Each line is only one of those, and its indices don't say which.", "Wavevectors q are in the reciprocal axes of the conventional cell.", "The values leave out spin–orbit coupling.", "The remaining notes are on the crystal's structure and ground state.", "In our tests on five chlorides and bromides, the gap in r²SCAN with a U was up to 1.5 eV too narrow. We have tested no fluoride, whose gap may be several eV too narrow.", "r²SCAN+U can choose the wrong magnetic order, or give one to a crystal that really has none.", "With a U, an order of the d orbitals can distort a crystal far more than it really does."], "caution": "Some of these results are doubtful; see the notes after them.", "structure": {"cell": {"a": 5.86, "c": 14.165}, "sites": [["Hf", "3a", 0, 0, 0], ["Ti", "3b", 0, 0, 0.5], ["F", "18h", 0.1611, 0.8389, 0.0815]], "relaxed_in": "r²SCAN+U (U = 1.4 eV on Ti)", "starting_structure": "a calculated one from the Materials Cloud three-dimensional crystals database, as copied in the data set Massive Atomic Diversity"}, "values": {"has_imaginary_modes": null, "highest_frequency_cm-1": 643, "optical_frequencies_at_gamma_cm-1": [12, 12, 13, 132, 132, 158, 182, 196, 196, 231, 231, 235, 268, 288, 288, 500, 503, 503, 504, 504, 638], "frequencies_at_zone_boundary_cm-1": {"q = (0, 1/2, 1)": [14, 41, 51, 74, 102, 108, 142, 142, 149, 172, 179, 188, 199, 200, 237, 288, 304, 327, 494, 501, 504, 504, 592, 628], "q = (0, 0, 3/2)": [85, 85, 88, 88, 108, 114, 115, 139, 139, 195, 195, 210, 214, 214, 230, 271, 271, 277, 455, 456, 536, 536, 604, 641], "q = (1/2, 0, 1/2)": [85, 86, 86, 87, 98, 105, 113, 140, 143, 191, 193, 209, 215, 223, 228, 247, 269, 295, 455, 456, 533, 536, 606, 643]}, "dispersion_cm-1": {"(ζ, 0, 0)": {"ζ = 0": [0, 0, 0, 12, 12, 13, 132, 132, 158, 182, 195, 223, 231, 231, 235, 268, 288, 293, 500, 503, 503, 504, 617, 638], "ζ = 3/8*": [57, 68, 74, 80, 84, 105, 118, 139, 150, 186, 187, 210, 215, 223, 226, 260, 283, 296, 465, 470, 526, 527, 608, 641], "ζ = 3/4*": [36, 71, 80, 91, 98, 109, 128, 134, 144, 178, 193, 212, 216, 219, 221, 267, 273, 307, 456, 493, 502, 537, 605, 638], "ζ = 9/8*": [57, 65, 72, 77, 90, 104, 134, 135, 138, 190, 191, 213, 216, 218, 225, 277, 282, 287, 465, 470, 527, 529, 606, 639], "ζ = 3/2": [14, 41, 51, 74, 102, 108, 142, 142, 149, 172, 179, 188, 199, 200, 237, 288, 304, 327, 494, 501, 504, 504, 592, 628]}, "(ζ, ζ, 0)": {"ζ = 0": [0, 0, 0, 12, 12, 13, 132, 132, 158, 182, 195, 223, 231, 231, 235, 268, 288, 293, 500, 503, 503, 504, 617, 638], "ζ = 1/6*": [30, 52, 55, 69, 80, 91, 124, 136, 153, 184, 191, 220, 224, 225, 230, 252, 288, 293, 464, 497, 501, 531, 611, 641], "ζ = 1/4*": [42, 76, 77, 88, 92, 112, 122, 136, 150, 178, 188, 212, 217, 219, 225, 248, 290, 303, 456, 494, 501, 535, 606, 639], "ζ = 1/3*": [53, 71, 82, 93, 99, 103, 132, 137, 148, 172, 180, 201, 209, 213, 225, 264, 297, 314, 461, 496, 502, 530, 601, 635], "ζ = 1/2": [14, 41, 51, 74, 102, 108, 142, 142, 149, 172, 179, 188, 199, 200, 237, 288, 304, 327, 494, 501, 504, 504, 592, 628]}, "(0, 0, ζ)": {"ζ = 0": [0, 0, 0, 12, 12, 13, 132, 132, 158, 195, 196, 218, 231, 231, 235, 272, 288, 288, 503, 503, 504, 504, 613, 638], "ζ = 3/8*": [28, 28, 32, 32, 34, 38, 133, 133, 155, 195, 195, 220, 229, 229, 232, 274, 286, 286, 487, 487, 517, 517, 611, 638], "ζ = 3/4*": [54, 54, 61, 61, 63, 73, 134, 134, 145, 194, 194, 223, 223, 224, 224, 276, 281, 282, 471, 471, 528, 528, 608, 640], "ζ = 9/8*": [74, 74, 83, 83, 88, 102, 131, 137, 137, 194, 194, 215, 217, 217, 228, 275, 275, 277, 459, 460, 534, 534, 605, 640], "ζ = 3/2": [85, 85, 88, 88, 108, 114, 115, 139, 139, 195, 195, 210, 214, 214, 230, 271, 271, 277, 455, 456, 536, 536, 604, 641]}}, "density_of_states": {"bin_width_cm-1": 40, "percent_of_modes": [2, 10, 13, 12, 10, 15, 4, 8, 0, 0, 0, 5, 8, 4, 1, 7, 1]}, "mean_frequency_cm-1": 258, "mean_frequency_by_element_cm-1": {"Hf": 169, "Ti": 263, "F": 272}, "debye_temperature_of_the_mean_frequency_K": 495, "widest_gap_cm-1": 128, "branch_groups": [{"branches": 9, "range_cm-1": [0, 158], "kinetic_energy_percent": {"F": 77, "Hf": 20}}, {"branches": 6, "range_cm-1": [171, 237], "kinetic_energy_percent": {"F": 82}}, {"branches": 3, "range_cm-1": [247, 327], "kinetic_energy_percent": {"Ti": 71, "F": 18, "Hf": 12}}, {"branches": 4, "range_cm-1": [455, 537], "kinetic_energy_percent": {"F": 92}}, {"branches": 1, "range_cm-1": [592, 617], "kinetic_energy_percent": {"F": 93}}, {"branches": 1, "range_cm-1": [628, 643], "kinetic_energy_percent": {"F": 97}}], "zero_point_energy_meV_per_atom": 48.0, "vibrational_free_energy_meV_per_atom": {"50 K": 47, "100 K": 44, "200 K": 28, "298 K": 4, "600 K": -112, "1000 K": -322}, "vibrational_entropy_J_per_K_mol_atoms": {"50 K": 3.4, "100 K": 9.6, "200 K": 20.2, "298 K": 28.2, "600 K": 44.1, "1000 K": 56.5}, "isochoric_heat_capacity_J_per_K_mol_atoms": {"50 K": 5.9, "100 K": 12.1, "200 K": 18.4, "298 K": 21.2, "600 K": 23.8, "1000 K": 24.5}, "isochoric_specific_heat_at_298_K_J_per_g_K": 0.499, "mean_on_site_force_constant_N_per_m": {"Hf": 500, "Ti": 217, "F": 124}, "rms_displacement_along_one_axis_at_298_K_Å": null, "rms_displacement_along_one_axis_at_0_K_Å": null, "rms_displacement_by_axis_at_298_K_Å": null}, "ground_state": {"method": "r²SCAN+U", "program": "dft", "energy_above_hull_meV_per_atom": 33, "magnetic_order": "antiferromagnetic"}, "notes_on_the_results": {"notes": ["The mode of 12 cm⁻¹ at Γ is within the calculation's noise of zero, and so might be imaginary.", "The optical frequencies at Γ are without the shift of the longitudinal modes, which takes none above the highest.", "The zone's boundary is listed only where a wave doubles the cell. The softest mode there has 100% of its kinetic energy on F. F moves furthest.", "A mode at Γ or on the zone's boundary is too soft, beside the calculation's noise, to be sure of its frequency or that it's real, so the displacements are unsettled and may be far off, and the sums at 50 to 200 K are less sure than the rest.", "The forces are those of its calculated antiferromagnetic order at 0 K.", "Its d or f orbitals are ordered, and how its modes split depends on which of their states the search found.", "The remaining notes are on the crystal's structure and ground state.", "The crystal's structure is within 0.1 Å of space group Fm-3m.", "The crystal's relaxation began in space group Fm-3m with 8 atoms in the primitive cell, and didn't keep that symmetry."]}, "run_times": {"this_property": ["r²SCAN+U single point, 69 runs (spin-polarised): from 20 s (16 atoms, 96 k-points) to 2.9 min (32 atoms, 48 k-points) on 16 vCPUs (AMD EPYC), summing to 99 min.", "PBEsol+U single point, 4 runs (16 atoms, spin-polarised): from 10 s (24 k-points, light settings) to 20 s (32 k-points) on 4 vCPUs (AMD EPYC), summing to 61 s.", "PBEsol+U search for the lowest filling of the orbitals, 2 runs (16 atoms, 15 k-points, spin-polarised, light settings): 8 s to 1.9 min each on 4 vCPUs (AMD EPYC).", "PBEsol+U relaxation, 2 runs (16 atoms, spin-polarised): 15 s (160 k-points, 2 steps) and 17 s (32 k-points, 7 steps) on 16 vCPUs (AMD EPYC).", "PBEsol+U single point with band energies, 2 runs (16 atoms, 160 k-points, spin-polarised): 16 s (bands at 39 k-points) and 22 s (bands at 77 k-points) on 16 vCPUs (AMD EPYC).", "PBEsol+U DFPT permittivity and Born charges with their ground state (16 atoms, 32 k-points, spin-polarised): 84 s on 16 vCPUs (AMD EPYC).", "phonopy, phonon spectrum and thermal properties from given force constants (8 atoms): 4 s on 4 vCPUs (AMD EPYC).", "phonopy, phonon density of states from given force constants (8 atoms): 2 s on 4 vCPUs (AMD EPYC).", "phonopy, phonon dispersion from given force constants (8 atoms): 2 s on 4 vCPUs (AMD EPYC).", "Together these used 27 vCPU-hours."]}}